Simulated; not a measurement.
{"formula": "CuGa2Al", "space_group": "P2_1/m", "property": "Bader charges", "method": {"name": "r²SCAN, with Bader's analysis of the density", "program": "our DFT code", "known_error": "In our tests on over 100 crystals, our DFT code's and VASP's mean charges of an element differed by 0.01 e in the median, and by about 0.3 e at most, in perchlorates, where our DFT code's match a calculation with all the electrons."}, "notes": ["A Bader charge is not an oxidation state: in a salt it's usually smaller, and in an alloy it also counts how the atoms share the space.", "Our own script averages the atoms' charges, and gives any maximum of the density on a bond between two like atoms of a non-metal or metalloid to those atoms.", "Electrons between the atoms, as in an electride, count as an atom's unless the density has a maximum there."], "structure": {"cell": {"a": 3.837, "b": 7.77, "c": 4.608, "beta": 114.31}, "sites": [["Cu", "2e", 0.2029, 0.25, 0.4072], ["Ga", "4f", 0.3551, 0.5385, 0.7122], ["Al", "2e", 0.9078, 0.25, 0.8214]], "relaxed_in": "r²SCAN", "starting_structure": "a calculated one from the Alexandria database"}, "values": {"mean_charges_e": {"Cu": -1.06, "Ga": -0.07, "Al": 1.21}, "mean_basin_volumes_Å3": {"Cu": 17.5, "Ga": 16.7, "Al": 11.7}}, "ground_state": {"method": "r²SCAN", "program": "our DFT code", "energy_above_hull_meV_per_atom": 127, "magnetic_order": "none"}, "notes_on_the_results": {"notes": ["The remaining notes are on the crystal's structure and ground state.", "The crystal's structure is within 0.1 Å of space group Cmcm."]}, "run_times": {"this_property": ["Our DFT code, r²SCAN single point with Bader charges (8 atoms, 704 k-points): 23 s on 16 vCPUs (Intel Xeon)."]}}